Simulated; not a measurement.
{"formula": "Mg3In6Ga2", "space_group": "I4/mmm", "property": "relaxed structure and formation energy", "method": {"name": "r²SCAN", "program": "dft", "known_error": "On alloys and other crystals with few anions or none in our tests, it missed measured formation enthalpies by 0.05 eV per atom and volumes by 1.5% on average. Its competing phases and elements may have used any of our builds. Put on one zero, their energies agreed within 0.13 meV per atom in nine of ten, but about one magnetic run in fifty ended in another state."}, "notes": ["A learned potential took the relaxation's first steps, and DFT finished it. No distortion of lower symmetry was looked for, except any that an order of spins or orbitals brings, so the crystal may be unstable against one.", "The hull is built from a list of measured and predicted phases of these elements, in the same method. Most of those were relaxed by a learned potential and then loosely by DFT, which in a few left the potential's cell as it was.", "The states at the Fermi level are averaged over about 0.1 eV.", "A label such as Mg1 counts that element's sites, in the structure's order.", "The formation energy is relative to hcp Mg, tetragonal In and α-Ga.", "Our list of phases has no other structure of this formula, so none was compared."], "structure": {"cell": {"a": 4.308, "c": 28.829}, "sites": [["Mg", "2a", 0, 0, 0], ["Mg", "4e", 0, 0, 0.162], ["In", "4e", 0, 0, 0.2646], ["In", "8g", 0, 0.5, 0.0758], ["Ga", "4e", 0, 0, 0.3572]], "relaxed_in": "r²SCAN", "before_relaxation": {"source": "a calculated one from the Alexandria database", "space_group": "I4/mmm", "cell": {"a": 4.367, "c": 29.137}, "sites": [["Mg", "2a", 0, 0, 0], ["Mg", "4e", 0, 0, 0.1609], ["In", "4e", 0, 0, 0.2638], ["In", "8g", 0, 0.5, 0.0739], ["Ga", "4e", 0, 0, 0.3573]]}}, "values": {"formation_energy_eV_per_atom": -0.028, "energy_above_hull_meV_per_atom": 82, "cohesive_energy_eV_per_atom": 2.32, "band_gap_eV": 0.0, "states_at_fermi_level_per_eV_per_atom": 0.31, "unenhanced_sommerfeld_coefficient_mJ_per_K2_per_mol_of_atoms": 0.73, "density_g_per_cm3": 5.59, "volume_Å3_per_atom": 24.32, "magnetic_order": "none", "dimensions_of_bonding": 3, "is_polar": false, "nearest_neighbours_Å": {"In–Ga": 2.67, "Mg–In": 2.96}, "neighbours": {"Mg1": "8 In at 3.07 Å", "Mg2": "9 In (1 at 2.96, 4 at 3.29 and 4 at 3.71 Å) and 4 Ga at 3.10 Å", "In1": "1 Ga at 2.67 Å, 5 Mg (1 at 2.96 and 4 at 3.71 Å) and 4 In at 3.16 Å", "In2": "2 Ga at 2.89 Å, 4 In at 3.05 Å and 4 Mg (2 at 3.07 and 2 at 3.29 Å)", "Ga": "5 In (1 at 2.67 and 4 at 2.89 Å) and 4 Mg at 3.10 Å"}, "lowest_mixture_of_other_formulas": [{"formula": "MgInGa", "space_group": "F-43m", "share_of_atoms": 0.545, "formation_energy_eV_per_atom": -0.144, "structure_is_from": "Alexandria"}, {"formula": "Mg2In5", "space_group": "P4/mbm", "share_of_atoms": 0.318, "formation_energy_eV_per_atom": -0.096, "structure_is_by_analogy": true}, {"formula": "In", "share_of_atoms": 0.136}], "energy_above_that_mixture_meV_per_atom": 82}, "notes_on_the_results": {"notes": ["No moments survive from a start with parallel spins."]}, "run_times": {"relaxation_and_ground_state": ["The learned potential PET-MAD, first guess at the structure, which DFT may not use (11 atoms): 14 s on 4 vCPUs (AMD EPYC).", "r²SCAN single point, 4 runs (11 atoms): from 13 s (128 k-points, light settings) to 29 s (324 k-points) on 4 vCPUs (Intel Xeon), summing to 93 s.", "r²SCAN relaxation (11 atoms, 144 k-points, 5 steps): 5 s on 16 vCPUs (AMD EPYC).", "r²SCAN single point with band energies (11 atoms, 243 k-points, bands at 127 k-points): 17 s on 16 vCPUs (Intel Xeon).", "Together these used 13 vCPU-minutes."]}}